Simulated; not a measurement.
{"material": "amorphous SiO₂/largely crystalline HfO₂ with an oxide layer of 75% Ac and 25% Ga", "family": "dipole layers between amorphous silica and largely crystalline hafnia", "design": {"dopant": "Ac", "codopant": "Ga", "share": 25}, "added_cations_1e14_per_cm2": {"Ac": 5.44, "Ga": 1.81}, "method": "Learned potentials made this structure. NEP89 quenched the two films, and PET-MAD relaxed them, and then, with every mass set to 25 u, melted the middle of the stack at 5000 K, held it at 3200 K for 4.5 ps, cooled it to 1400 K in 9 ps and then to 100 K, and relaxed it. r²SCAN at 500 eV (PAW, Γ point, dipole correction) then relaxed it for up to 12 steps, towards 0.12 eV/Å. Atoms tagged 0 stayed where the potentials put them, and those tagged 2 moved as one body. The undoped stacks' and crystalline oxides' values were calculated beforehand in the DFT code, with the same PAW files. A threshold shift is the vacuum step of a blank, which is the same stack with a layer of HfO₂, less this stack's.", "check_against_measurements": "This method missed its check: for six elements, differences between mean shifts were 0.32 V off, where 0.25 was allowed and predicting no change gives 0.44. That supports a large change's direction, and not its size. The other quantities are unchecked. No measured shift was compared for Ac. No measured shift was compared for Ga.", "limits": "There is no silicon channel, gate metal or fixed charge, and the layer was put at the interface by hand. The potentials have no explicit long-range electrostatics. PET-MAD's energies favour large dipoles more than r²SCAN's do, so it probably exaggerates differences between layers. The slab's free faces can set its gap. The melt's height is fixed by an assumed volume for each oxide, which the added thickness mostly repeats.", "note": "This is one small glass. Its step scatters from glass to glass by 0.6 to 1.2 V, depending on the layer, so only the mean of many is a prediction. A state's shares are as the DFT code divides it among the atoms, and another division would give other shares.", "zero_of_the_shifts": "The blank only adds HfO₂ to HfO₂, which should shift nothing, yet its vacuum step lies 0.26 ± 0.05 V from that of the stack with no layer, for an unknown cause. So the zero of these shifts is unsure by about that much, and those from the blank were mostly more negative than the measured ones.", "threshold_shift_of_all_cells_V": {"mean": -0.491, "standard_error": 0.072, "cells": 126, "mean_from_the_stack_with_no_layer": -0.238}, "r2SCAN": {"vacuum_step_hafnia_less_silica_eV": -1.134, "slab_gap_eV": 3.84, "highest_filled_state_shares": {"Si": 0.03, "O": 0.95, "Hf": 0.0, "Ac": 0.02, "Ga": 0.0}, "lowest_empty_state_shares": {"Si": 0.0, "O": 0.45, "Hf": 0.46, "Ac": 0.08, "Ga": 0.0}, "threshold_shift_V": -0.271, "largest_force_left_eV_per_angstrom": 0.423, "dopants": {"Ac": {"effective_coordination_number": 5.03, "oxygen_bond_angstrom": 2.485, "share_of_its_oxygens_on_Si": 0.55, "share_of_its_oxygens_on_Hf": 0.52}, "Ga": {"effective_coordination_number": 4.18, "oxygen_bond_angstrom": 1.877, "share_of_its_oxygens_on_Si": 0.67, "share_of_its_oxygens_on_Hf": 0.33}}, "Si_O_Si_bridges": 38, "oxygens_on_one_Si": 20, "O_O_bonds": 0}, "structure_from_the_learned_potentials": {"cell_angstrom": [10.5, 10.5, 29.0], "elements": "Si O Si O O Si Si O Si O O O O Si O Si O O O O Si O Si O O Si Si Si O O O O Si O O Si O O O Si O O O Si O Si O O O O O O O Si Si O O O O O O O Si Si Si O Si O O Si O O O Hf O O O Hf Hf O Hf O O O O O O O O O O Hf O O O Hf O O O Hf O O O O O Hf O O O Hf O Hf O Hf Hf O Hf O O O O O Hf Hf O Hf Hf O O O Hf O Hf Hf O O Hf O O O Hf O Hf Hf O O Ac O O O O Ga O O O Ac Ac Ga O Ac Ac O O Ac", "tags": "00001100011011111111101000011110101011010100110101001100111000000000110012211121221212212221111111212211222122122122121112221111221221122122211111111111111111111111", "positions_angstrom": [[4.75, 7.036, 8.377], [2.42, 5.132, 5.631], [0.911, 1.338, 5.896], [9.968, 1.146, 5.127], [7.394, 2.029, 12.901], [7.128, 5.48, 9.012], [4.015, 5.354, 6.009], [6.361, 6.863, 8.587], [9.177, 10.267, 5.56], [9.975, 7.619, 9.169], [4.785, 3.514, 11.744], [8.077, 5.046, 7.73], [9.484, 4.752, 13.372], [4.777, 3.442, 10.14], [6.046, 4.369, 9.548], [9.21, 7.095, 10.521], [1.68, 5.37, 12.967], [8.178, 5.882, 10.188], [4.766, 1.881, 9.536], [1.667, 9.001, 9.618], [1.876, 4.543, 9.19], [4.184, 5.686, 7.618], [1.7, 10.1, 10.934], [8.884, 2.545, 7.842], [4.571, 6.675, 5.221], [6.017, 2.934, 5.984], [1.333, 4.062, 6.225], [6.222, 1.609, 13.978], [0.721, 9.458, 12.058], [2.978, 1.634, 13.736], [3.203, 10.079, 11.633], [9.097, 10.41, 7.2], [0.111, 5.845, 12.985], [2.568, 8.235, 5.24], [3.315, 4.298, 9.864], [8.727, 3.839, 6.869], [1.568, 1.182, 10.655], [7.02, 0.748, 9.409], [7.56, 3.459, 5.779], [3.646, 0.245, 13.101], [10.188, 4.301, 6.232], [4.509, 6.879, 12.978], [1.618, 2.688, 5.39], [0.97, 7.788, 8.593], [1.613, 6.24, 9.04], [0.28, 2.179, 10.613], [4.386, 8.223, 7.317], [10.481, 7.184, 13.912], [6.209, 0.022, 7.236], [9.8, 1.118, 9.707], [0.701, 8.116, 7.058], [10.209, 9.089, 5.04], [0.737, 3.649, 10.052], [2.338, 1.91, 15.257], [6.171, 10.5, 5.606], [0.667, 1.459, 7.496], [3.164, 9.581, 14.1], [0.601, 9.576, 15.346], [4.095, 7.31, 9.789], [5.818, 1.536, 5.145], [7.659, 10.104, 5.03], [1.819, 3.884, 7.746], [4.148, 8.184, 5.694], [5.887, 1.155, 8.346], [1.2, 8.951, 5.754], [4.926, 4.071, 5.592], [9.696, 1.158, 8.086], [5.078, 9.391, 5.105], [10.417, 6.426, 11.437], [5.648, 7.305, 14.021], [1.77, 10.483, 5.766], [5.759, 2.565, 7.555], [4.362, 7.526, 18.996], [4.335, 2.477, 23.546], [0.334, 9.48, 21.957], [6.73, 4.188, 20.323], [6.633, 0.574, 15.152], [5.386, 9.314, 19.853], [7.001, 7.726, 22.443], [1.674, 2.629, 18.322], [4.337, 5.975, 23.544], [3.192, 0.727, 23.967], [7.269, 7.575, 16.498], [5.634, 7.725, 23.915], [6.684, 7.686, 20.318], [0.337, 5.979, 21.957], [5.585, 9.479, 21.959], [9.133, 9.764, 19.497], [0.382, 4.226, 23.912], [8.111, 2.476, 22.154], [8.113, 5.977, 22.152], [3.142, 4.005, 17.801], [4.251, 0.517, 19.878], [8.904, 10.03, 14.049], [9.005, 4.857, 17.869], [5.488, 5.812, 19.907], [1.478, 0.665, 20.194], [8.55, 9.909, 16.727], [8.441, 4.227, 23.965], [2.174, 7.228, 18.5], [5.582, 2.478, 21.958], [3.193, 7.728, 23.966], [0.303, 7.884, 18.3], [4.349, 5.215, 16.819], [0.332, 2.476, 21.954], [9.586, 2.476, 23.542], [3.19, 4.227, 23.97], [9.521, 1.554, 17.67], [5.632, 4.226, 23.915], [9.589, 9.476, 23.545], [6.783, 0.673, 20.282], [9.586, 5.976, 23.542], [0.385, 0.728, 23.914], [0.554, 9.437, 19.798], [1.75, 4.227, 22.441], [2.863, 9.478, 22.155], [2.433, 9.33, 15.94], [5.585, 5.976, 21.958], [4.311, 2.336, 18.131], [1.802, 7.908, 20.364], [1.759, 5.317, 18.541], [8.443, 0.729, 23.97], [4.337, 9.477, 23.544], [7.0, 0.727, 22.444], [5.842, 5.942, 14.931], [9.64, 0.866, 15.729], [2.783, 0.974, 18.59], [5.224, 0.651, 13.002], [2.86, 2.478, 22.156], [2.864, 5.976, 22.155], [5.587, 2.445, 19.761], [5.633, 0.728, 23.916], [1.749, 0.726, 22.44], [5.213, 6.999, 16.828], [5.212, 8.389, 15.247], [8.112, 9.477, 22.161], [1.751, 7.727, 22.441], [2.772, 3.365, 15.762], [8.442, 7.724, 23.969], [0.384, 7.728, 23.913], [6.999, 4.227, 22.441], [3.062, 7.555, 16.632], [7.282, 9.181, 15.252], [7.886, 0.41, 18.439], [7.018, 2.323, 18.317], [2.9, 0.787, 16.34], [7.846, 0.031, 11.381], [6.312, 9.61, 18.166], [8.56, 8.368, 11.201], [6.962, 8.096, 13.526], [5.647, 2.922, 14.695], [10.387, 8.968, 13.683], [9.935, 2.179, 11.975], [4.194, 4.323, 19.64], [8.732, 2.558, 15.108], [3.985, 4.386, 13.741], [10.102, 3.362, 19.163], [8.986, 3.015, 13.325], [0.771, 1.767, 15.104], [2.694, 7.192, 11.513], [7.158, 4.007, 16.498], [6.411, 5.895, 18.154], [2.134, 9.602, 18.124], [8.521, 7.218, 18.458]]}, "structure_after_r2SCAN": {"cell_angstrom": [10.5, 10.5, 29.0], "elements": "Si O Si O O Si Si O Si O O O O Si O Si O O O O Si O Si O O Si Si Si O O O O Si O O Si O O O Si O O O Si O Si O O O O O O O Si Si O O O O O O O Si Si Si O Si O O Si O O O Hf O O O Hf Hf O Hf O O O O O O O O O O Hf O O O Hf O O O Hf O O O O O Hf O O O Hf O Hf O Hf Hf O Hf O O O O O Hf Hf O Hf Hf O O O Hf O Hf Hf O O Hf O O O Hf O Hf Hf O O Ac O O O O Ga O O O Ac Ac Ga O Ac Ac O O Ac", "tags": "00001100011011111111101000011110101011010100110101001100111000000000110012211121221212212221111111212211222122122122121112221111221221122122211111111111111111111111", "positions_angstrom": [[4.75, 7.036, 8.377], [2.42, 5.132, 5.631], [0.911, 1.338, 5.896], [9.968, 1.146, 5.127], [7.785, 1.616, 12.726], [7.137, 5.489, 9.016], [4.015, 5.354, 6.009], [6.361, 6.863, 8.587], [9.177, 10.267, 5.56], [10.014, 7.601, 9.281], [4.945, 3.306, 11.652], [8.077, 5.046, 7.73], [9.704, 4.363, 13.398], [4.811, 3.383, 10.074], [6.069, 4.359, 9.508], [9.422, 6.875, 10.636], [1.894, 4.95, 12.818], [8.145, 5.969, 10.222], [4.728, 1.834, 9.444], [1.808, 8.954, 9.397], [1.902, 4.508, 9.196], [4.184, 5.686, 7.618], [1.99, 9.992, 10.703], [8.884, 2.545, 7.842], [4.571, 6.675, 5.221], [6.017, 2.934, 5.984], [1.333, 4.062, 6.225], [6.538, 1.289, 13.756], [1.143, 9.26, 11.874], [3.398, 1.256, 13.498], [3.538, 9.997, 11.26], [9.097, 10.41, 7.2], [0.337, 5.4, 12.894], [2.568, 8.235, 5.24], [3.36, 4.271, 9.854], [8.727, 3.839, 6.869], [1.76, 1.033, 10.347], [7.018, 0.71, 9.405], [7.56, 3.459, 5.779], [4.021, -0.077, 12.771], [10.188, 4.301, 6.232], [4.586, 6.673, 12.811], [1.618, 2.688, 5.39], [0.97, 7.788, 8.593], [1.612, 6.201, 9.021], [0.485, 2.012, 10.532], [4.386, 8.223, 7.317], [10.838, 6.813, 13.711], [6.209, 0.022, 7.236], [9.835, 1.073, 9.701], [0.701, 8.116, 7.058], [10.209, 9.089, 5.04], [0.816, 3.523, 10.008], [2.806, 1.401, 15.033], [6.171, 10.5, 5.606], [0.667, 1.459, 7.496], [3.567, 9.158, 13.655], [1.064, 9.114, 14.934], [4.126, 7.314, 9.789], [5.818, 1.536, 5.145], [7.659, 10.104, 5.03], [1.819, 3.884, 7.746], [4.148, 8.184, 5.694], [5.887, 1.155, 8.346], [1.2, 8.951, 5.754], [4.926, 4.071, 5.592], [9.696, 1.158, 8.086], [5.078, 9.391, 5.105], [10.543, 5.912, 11.317], [5.748, 7.158, 13.784], [1.77, 10.483, 5.766], [5.759, 2.565, 7.555], [4.924, 6.936, 18.661], [4.984, 1.785, 23.22], [0.983, 8.789, 21.631], [7.402, 3.546, 19.991], [6.813, 0.263, 14.983], [5.998, 8.631, 19.53], [7.65, 7.035, 22.117], [2.321, 1.964, 18.111], [4.986, 5.284, 23.218], [3.84, 0.036, 23.641], [7.621, 7.116, 15.967], [6.283, 7.034, 23.589], [7.307, 7.01, 19.986], [0.986, 5.287, 21.631], [6.234, 8.788, 21.633], [9.756, 9.044, 19.189], [1.031, 3.535, 23.586], [8.76, 1.785, 21.828], [8.762, 5.286, 21.826], [3.763, 3.351, 17.573], [4.896, -0.145, 19.556], [9.168, 9.69, 13.868], [9.544, 4.348, 17.49], [6.206, 5.15, 19.567], [2.16, -0.054, 19.904], [9.014, 9.353, 16.436], [9.09, 3.536, 23.639], [2.755, 6.552, 18.15], [6.231, 1.787, 21.632], [3.842, 7.036, 23.64], [0.915, 7.233, 17.992], [4.916, 4.612, 16.57], [0.98, 1.784, 21.628], [10.235, 1.784, 23.216], [3.839, 3.536, 23.644], [10.176, 0.882, 17.47], [6.281, 3.534, 23.589], [10.238, 8.785, 23.219], [7.422, 0.007, 19.995], [10.235, 5.284, 23.216], [1.034, 0.037, 23.588], [1.19, 8.752, 19.473], [2.399, 3.536, 22.115], [3.512, 8.786, 21.829], [2.922, 8.735, 15.532], [6.234, 5.285, 21.632], [4.94, 1.668, 17.813], [2.422, 7.233, 20.044], [2.344, 4.637, 18.288], [9.092, 0.038, 23.644], [4.986, 8.786, 23.218], [7.649, 0.036, 22.118], [6.036, 5.739, 14.566], [10.22, 0.291, 15.491], [3.392, 0.301, 18.273], [5.614, 0.328, 12.701], [3.509, 1.786, 21.83], [3.513, 5.285, 21.829], [6.197, 1.757, 19.447], [6.282, 0.037, 23.59], [2.398, 0.035, 22.114], [5.677, 6.461, 16.5], [5.386, 8.127, 15.154], [8.761, 8.786, 21.835], [2.4, 7.036, 22.115], [3.282, 2.816, 15.605], [9.092, 7.033, 23.643], [1.033, 7.037, 23.587], [7.648, 3.536, 22.115], [3.442, 6.877, 16.234], [7.558, 8.913, 15.038], [8.548, -0.202, 18.21], [7.647, 1.68, 18.056], [3.365, 0.193, 16.008], [7.835, -0.362, 11.252], [6.936, 8.982, 17.872], [9.191, 8.098, 11.644], [6.954, 8.066, 13.21], [6.043, 2.656, 14.397], [10.479, 8.544, 13.221], [10.465, 1.909, 12.022], [4.886, 3.66, 19.348], [9.161, 1.947, 14.977], [4.216, 4.164, 13.674], [10.739, 2.926, 18.79], [9.354, 2.578, 13.263], [1.234, 1.387, 14.907], [2.714, 7.053, 11.526], [7.619, 3.386, 16.281], [6.994, 5.39, 17.766], [2.734, 8.956, 17.762], [9.069, 6.796, 17.821]]}, "run_times": ["melt and quench of 2 cells with the learned potential PET-MAD, 64 runs (164 atoms): 3,773 to 7,438 s each on 4 vCPUs (AMD EPYC).", "r²SCAN relaxation, 128 runs (164 atoms): 340 to 8,489 s each on 16 vCPUs (AMD EPYC, Intel Xeon).", "HSE06 single point, 4 runs (164 atoms): 819 to 1,460 s each on 16 vCPUs (AMD EPYC)."]}